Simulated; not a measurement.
{"formula": "Cu2InTe3", "space_group": "Cc", "property": "orbital make-up of the electronic states", "method": {"name": "r²SCAN+rVV10, with Löwdin's projections of the states", "program": "our DFT code", "known_error": "In our tests on 61 crystals, our DFT code and VASP agreed within 0.05 eV on a centre and 1 point on a share nine times in ten, but another choice of orbitals often changes a share by 10 to 60% of itself, and typically moves a centre by 0.1 eV, or by 0.3 for an early metal's d and 0.7 for a metal's p."}, "notes": ["Our DFT code projects the states on free atoms' orbitals, made orthogonal by Löwdin's method, and our own script averages over energy, so counts and shares are approximate.", "A shell's centre is the mean energy of the middle 80% of its filled states, over all its element's atoms, and its marks are the means around their 10% and 90% points. Its count includes its share of the bonds, so a formally empty shell has one too.", "Energies are from the Fermi level, and states are counted down to −12 eV, or −17 for In 5s, In 5p, Te 5s and Te 5p. A shell may have gaps between its marks, so its centre is a mean and needn't be a level. Weight in a distant band can pull a mark far out, and the centre too.", "Densities of states are of both spins, and are converged to about 5%, except beside narrow peaks and in dips. Those at the Fermi level are averaged over about 0.1 eV, so beside a steep edge they take in its tail.", "The rest of the states lies in shells that aren't named, such as most elements' outer s, or in no orbital, as between the atoms. Most metals' empty p shells aren't projected on, so their neighbours' counts and shares take in part of that weight.", "These states are calculated without spin–orbit coupling, which would split In 5p and Te 5p."], "values": {"filled_shells": {"Cu 3d": {"electrons_per_atom": 9.8, "centre_eV": -2.46, "lower_mark_eV": -3.5, "upper_mark_eV": -1.2}, "In 5s": {"electrons_per_atom": 1.2, "centre_eV": -6.06, "lower_mark_eV": -11.3, "upper_mark_eV": -2.5}, "In 5p": {"electrons_per_atom": 1.7, "centre_eV": null, "lower_mark_eV": null, "upper_mark_eV": -1.1}, "Te 5s": {"electrons_per_atom": 1.8, "centre_eV": -11.38, "lower_mark_eV": -12.0, "upper_mark_eV": -7.7}, "Te 5p": {"electrons_per_atom": 4.5, "centre_eV": -2.92, "lower_mark_eV": -5.2, "upper_mark_eV": -0.6}}, "states_at_the_fermi_level_per_eV_per_atom": 0.41, "mean_states_per_eV_per_atom_in_ranges_from_the_fermi_level": {"−1.5 to 0 eV": 0.76, "−0.3 to 0 eV": 0.47, "0 to 0.3 eV": 0.37, "0 to 1.5 eV": 0.11}, "shares_at_the_fermi_level_percent": {"Te 5p": 63, "Cu 3d": 28, "In 5p": 3, "Te 5s": 1, "In 5s": 1, "the rest": 4}, "states_at_the_fermi_level_per_eV_per_atom_of_its_element": {"Cu 3d": 0.34, "In 5s": 0.013, "In 5p": 0.066, "Te 5s": 0.01, "Te 5p": 0.51}}, "structure": {"cell": {"a": 7.455, "b": 12.856, "c": 7.387, "beta": 109.31}, "sites": [["Cu", "4a", 0, 0.0818, 0], ["Cu", "4a", 0.01, 0.2466, 0.5007], ["In", "4a", 0.0138, 0.41, 0.014], ["Te", "4a", 0.3637, 0.0957, 0.1101], ["Te", "4a", 0.3695, 0.2663, 0.6372], ["Te", "4a", 0.4096, 0.4168, 0.1373]], "relaxed_in": "r²SCAN+rVV10", "starting_structure": "a calculated one from the Alexandria database"}, "ground_state": {"method": "r²SCAN+rVV10", "program": "our DFT code", "energy_above_hull_meV_per_atom": 2, "magnetic_order": "none"}, "notes_on_the_results": {"notes": ["Part of In 5p lies far down, among the s bands, which pull its lower mark down to −11.5 eV, and can pull its centre too, which comes out at −4.65 eV, so neither is given as a value.", "Within 1.5 eV of the Fermi level the density of states, per eV and atom and averaged over about 0.1 eV, is highest (1.04) at the lower end of that range. Unaveraged, it is under 0.002, as in a gap or a very light band, from about +0.73 to +1.58 eV."]}, "run_times": {"this_property": ["Our DFT code, r²SCAN+rVV10 single point with density of states (12 atoms, 180 k-points, 1,210-point k-mesh for the density of states): 2.4 min on 16 vCPUs (AMD EPYC)."]}}